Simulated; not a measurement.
{"property": "core-level binding energies and their shifts (XPS)", "surface": "bare Si(100), with buckled dimers (p(2×2))", "species": "PCl3 (phosphorus trichloride), adsorbed whole. Its P is bonded to 1 Si of the surface.", "structure_from": "r²SCAN+rVV10 in our DFT code relaxed it, after a search with a learned potential. It's the lowest structure found in which the adsorbate stays whole, but the search also met a lower product of a reaction. In that functional it lies at -1.10 eV from the clean slab and the free adsorbate.", "series": ["Core levels after adsorption of the compounds MCl3 on bare Si(100), with buckled dimers (p(2×2)), changing the central atom M", "Core levels after adsorption of PCl3 on Si(100), changing how the surface is ended"], "slab": "The slab was cut from the bulk crystal, with 7 atomic layers and an H-capped back. The lowest 2 layers and their H are held. Here its cell has 56 Si, 16 H, P and 3 Cl in all, on 1.18 nm², which makes 0.85 of the added species per nm². The p(2×2) buckling stands in for the real face's closely related c(4×2).", "definition": "A binding energy is the energy that takes one electron out of that atom's core shell, with the other electrons relaxed and the nuclei held, as in the main line of an X-ray photoelectron spectrum (XPS). It counts from the clean face's vacuum level, with the substrate's own lines held where they are on the clean face, as spectra are aligned in practice. A measured spectrum counts from the sample's Fermi level, and so lies several eV lower, so it's the distances between the lines here, the substrate's included, that compare with one. A shift is this line less the other, so that a positive one is a higher binding energy. Its initial-state part is the change in the depth of the shell's Kohn–Sham level without a hole, and its final-state part is the rest, which is negative where the hole is better screened. Satellites, multiplets and vibrations are left out.", "method": "Plane-wave PAW DFT in VASP 6.6.1, in r²SCAN, HSE06 and PBEsol, all on that one structure, with a cutoff of 450 eV, real-space projectors, Gaussian smearing of 0.05 eV, a shifted 2×2 mesh, and the Coulomb kernel cut off across the vacuum. The PAW files are Si_GW, H, P_GW and Cl_GW. Each energy is the difference of two self-consistent total energies, with and without the hole (ΔSCF). The hole is spherical and has no spin, and the rest of the core is frozen. The runs have no spin. The electron leaves the slab. Our own classical correction turns the thin slab, with a hole in every cell, into a thick solid with one hole. It treats the hole as a charge in a layered dielectric (after Komsa and Pasquarello, Phys. Rev. Lett. 110, 095505, 2013), whose permittivity is the slab's own answer to a field in r²SCAN. With a hole the bands' fillings are held, with few or no empty bands, so VASP's warnings of too few bands and of their order are expected. The energy is minimised until a step gains under 3 meV, or for at most 16 steps (twice, if those still gain over 30), in PBEsol from the ground state's orbitals, and then in each other functional from the last one's. That aims at the state which grows out of the ground state, though where the hole pulls an empty level down, electrons can drift into it. HSE06 took one point of that mesh, plus r²SCAN's change from there to the whole mesh. Charges are Bader's, from critic2, and count the hole's own. They're only a rough guide to a shift, since a hole makes its atom's basin swell, and the border between two atoms of one element moves easily. So a species' gain of Bader electrons overstates what the hole draws from the slab, most of all where its atom is bonded to the surface. A bond here is a distance within about 0.4 Å of the sum of two covalent radii.", "scale": "The calculation gives only differences, so each functional is made to match one measured line of each element, which no shift depends on: P 2p3/2 at 137.04 eV in PH3 gas (our estimate from the 136.87 eV of Perry et al., 1974, on a later calibration); Cl 2p3/2 at 207.39 eV in HCl gas (as given by Beach, 1985); Si 2p3/2 at 107.1 eV in SiH4 gas (our estimate from the 107.3 eV that Ozaki et al., 2016 give for Si 2p, which we take for the doublet's centre).", "known_errors": "Our lab check was on bare and ended faces of Si, Ge, diamond and SiC, small organic molecules on Si and Ge, and bare III–V faces. r²SCAN missed 31 measured shifts between two lines of one element in one sample by 0.12 eV on average, or 25% of their mean size (HSE06 by 0.12 eV and PBEsol by 0.14 eV), and by 0.6 at most, and had the right sign in 24 of the 25 of 0.2 eV or more. It missed 6 distances between lines of unlike elements by 0.17 eV on average, or 0.06% (HSE06 by 0.16 eV and PBEsol by 0.24 eV), and by 0.3 at most. In a change of those from one species or surface to another it missed by 0.23 eV, or 25% of the changes' mean size. That met our own marks. It had no case like this one, with such a species on this sort of substrate, so these values' errors may be larger. On the molecules by which we chose the PAW files, r²SCAN's shifts differed on average from those of all-electron PySCF, whose whole core relaxes, by 0.25 eV for P (7%; 6 molecules; 0.10 eV in the final-state part alone), 0.09 eV for Cl (3%; 7 molecules; 0.03 eV in the final-state part alone) and 0.18 eV for Si (7%; 6 molecules; 0.11 eV in the final-state part alone). In tests on a few insulators and semiconductors, a line moved by 0.03 eV on average and 0.16 at most with the holes twice as far apart, at the same coverage (21 holes, in PBEsol); by 0.03 eV on average and 0.10 at most with a thicker slab (9 holes, in PBEsol); by 0.01 eV on average and 0.08 at most with a finer k-mesh (15 holes, in PBEsol); by 0.03 eV on average and 0.13 at most with a cutoff of 600 eV and exact projectors (9 holes, in r²SCAN). No shift of a surface species from a free molecule was checked against measurements, and such a one also has the error of the face's vacuum level. The lines are for this coverage, and include the field of the species in the other cells. In three PBEsol tests outside metals, a quarter of the coverage moved a line by 0.14 to 0.37 eV, or 14 to 27% of the species' change to the vacuum level. A line also depends on its structure: bonds 0.02 Å shorter moved one molecule's Hf 4f by 0.22 eV.", "substrate": {"about": "Its own lines are of a hole on one atom near the clean slab's middle, which is only 4 Å under its outermost atoms, moved by their initial-state shifts to the mean of that element's atoms there.", "binding_energy_eV": {"Si 2p3/2": {"r²SCAN": 104.24, "HSE06": 104.29, "PBEsol": 104.34}}, "standard_deviation_of_those_atoms'_levels_in_r²SCAN_eV": {"Si": 0.17}, "electronic_permittivity_in_the_slab's_middle_in_r²SCAN": 12.7, "change_of_the_vacuum_level_from_the_clean_face's_in_r²SCAN_eV": -0.55}, "lines": [{"line": "P 2p3/2", "atom": "P1", "which_is": "P in PCl3, bonded to 3 Cl, and to Si of the surface", "atoms_like_it_with_itself": 1, "bond_lengths_ang": {"Cl": [2.01, 2.01, 2.03], "surface Si": [2.3]}, "height_over_the_clean_face's_outermost_heavy_atom_ang": 1.7, "doubt": "Its energy was slow to settle, probably as electrons drifted into a level that the hole pulls down. So every functional's value may include some or all of that transfer, and a measured line may be split, or lie higher. ", "binding_energy_eV": {"r²SCAN": 138.13, "HSE06": 138.43, "PBEsol": 137.8}, "shifts": [{"from": "free PCl3's P bonded to 3 Cl", "eV": {"r²SCAN": -1.73, "HSE06": -1.57, "PBEsol": -1.93}, "initial-state_part_in_r²SCAN_eV": 1.41, "final-state_part_in_r²SCAN_eV": -3.14}], "in_r²SCAN": {"bader_charge_without_and_with_the_hole_e": [1.41, 0.49], "species'_gain_of_bader_electrons_with_the_hole": 0.7, "correction_for_the_hole's_images_already_included_eV": 2.45}}, {"line": "Cl 2p3/2", "atom": "Cl2", "which_is": "Cl in PCl3, bonded to P", "atoms_like_it_with_itself": 3, "bond_lengths_ang": {"P": [2.01]}, "height_over_the_clean_face's_outermost_heavy_atom_ang": 2.8, "doubt": "Its energy was slow to settle, probably as electrons drifted into a level that the hole pulls down. So every functional's value may include some or all of that transfer, and a measured line may be split, or lie higher. ", "binding_energy_eV": {"r²SCAN": 205.22, "HSE06": 205.32, "PBEsol": 205.04}, "shifts": [{"from": "free PCl3's Cl bonded to P", "eV": {"r²SCAN": -1.18, "HSE06": -1.08, "PBEsol": -1.34}, "initial-state_part_in_r²SCAN_eV": 1.16, "final-state_part_in_r²SCAN_eV": -2.34}], "in_r²SCAN": {"bader_charge_without_and_with_the_hole_e": [-0.54, 0.06], "species'_gain_of_bader_electrons_with_the_hole": 0.5, "correction_for_the_hole's_images_already_included_eV": 2.67}}, {"line": "Si 2p3/2", "atom": "Si3", "which_is": "surface Si bonded to 3 Si, and to P of the species", "atoms_like_it_with_itself": 1, "bond_lengths_ang": {"Si": [2.38, 2.38, 2.4], "species P": [2.3]}, "height_over_the_clean_face's_outermost_heavy_atom_ang": -0.5, "binding_energy_eV": {"r²SCAN": 104.85, "HSE06": 104.95, "PBEsol": 104.9}, "shifts": [{"from": "the substrate's own line", "eV": {"r²SCAN": 0.61, "HSE06": 0.65, "PBEsol": 0.56}, "initial-state_part_in_r²SCAN_eV": 0.54, "final-state_part_in_r²SCAN_eV": 0.07}], "in_r²SCAN": {"bader_charge_without_and_with_the_hole_e": [0.03, -0.83], "correction_for_the_hole's_images_already_included_eV": 2.4}}], "agreement_of_the_functionals": {"shifts_whose_sign_they_agree_on": 3, "shifts_whose_sign_they_disagree_on": 0, "their_mean_span": "0.24 eV, or 21% of the shifts' mean size"}, "clean_face's_top_atoms'_binding_energies_in_r²SCAN_eV": ["Si bonded to 3 Si, 0.0 Å deep: 103.74", "Si bonded to 4 Si, 1.5 Å deep: 104.27", "Si bonded to 3 Si, 0.7 Å deep: 104.46"], "structure": {"about": "In Å, with z along the outward normal. The atoms with lines are numbered, and the rest of the species and the slab's nearest atoms follow.", "cell_ang": [[10.872, 0.0, 0.0], [0.0, 10.872, 0.0], [0.0, 0.0, 22.0]], "atoms": ["P1 0.00 0.00 0.00", "Cl2 -0.73 -1.51 1.11", "Si3 0.56 -0.56 -2.15", "Cl -1.44 1.43 0.04", "Cl 1.51 0.74 1.11", "Si 1.40 1.45 -3.12", "Si -1.45 -1.40 -3.12", "Si 2.22 -2.22 -1.62", "Si -3.33 3.34 -1.69", "Si -0.12 -2.60 -4.64", "Si 2.60 0.12 -4.64", "Si 1.25 -3.81 -3.11", "Si 3.81 -1.25 -3.11"]}, "run_times": ["the ground state of a slab in VASP, in PBEsol and then r²SCAN, with its answer to a field (76 atoms): 382 s on 16 vCPUs (AMD EPYC).", "the ground state of a slab in VASP, in PBEsol and then r²SCAN and then HSE06 (76 atoms): 675 s on 16 vCPUs (AMD EPYC).", "a core hole of a slab in VASP, in PBEsol and then r²SCAN, 3 runs (76 atoms): 218 to 258 s each on 16 vCPUs (AMD EPYC).", "a core hole of a slab in VASP, in PBEsol and then r²SCAN and then HSE06, 3 runs (76 atoms): 288 to 674 s each on 16 vCPUs (AMD EPYC, Intel Xeon)."]}